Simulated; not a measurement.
{"formula": "MgZrN2", "space_group": "I4_1/amd", "property": "phonon spectrum", "method": {"name": "harmonic phonons by finite displacements in r²SCAN", "program": "The DFT code for the forces and phonopy 4.13 for the interpolation, with our own scripts for the force constants and sums", "known_error": "In our tests of r²SCAN on insulators without moments, the highest optical frequency at Γ, without any longitudinal shift, was typically 1.3% from the measured one (91 crystals) and the entropy at 298 K 1.2% (62), with nine in ten within about 6 and 4%, but one soft polar mode was 30% too low."}, "notes": ["The force constants are from frozen waves at 10 distinct wavevectors, on a superlattice that is at least 12 Å across.", "The LO–TO splitting is from Born charges and ε∞ found by perturbation theory with r²SCAN.", "The optical frequencies at Γ are without the shift of the longitudinal modes.", "The sums over the modes are given whether or not the crystal survives to each temperature, and leave out anharmonicity and thermal expansion.", "An instability between the calculated wavevectors could be missed, as could a weak one to a uniform strain.", "The Debye temperature is that of a Debye spectrum with the same mean frequency, and can lie far from the usual one, which rests on the sound waves.", "The dispersion's lines are in the reciprocal axes of the conventional cell, and run from Γ up to the wave that doubles the primitive cell. A point with * is interpolated, which is least sure for the lowest branches, and can make a real mode imaginary. At ζ = 0 the longitudinal modes have their shift for that direction.", "Wavevectors q are in the reciprocal axes of the conventional cell."], "structure": {"origin_choice": 2, "cell": {"a": 4.457, "c": 9.209}, "sites": [["Mg", "4a", 0, 0.75, 0.125], ["Zr", "4b", 0, 0.25, 0.375], ["N", "8e", 0, 0.25, 0.1347]], "relaxed_in": "r²SCAN", "starting_structure": "a calculated one from the Materials Project"}, "values": {"has_imaginary_modes": false, "highest_frequency_cm-1": 731, "optical_frequencies_at_gamma_cm-1": [175, 175, 205, 222, 222, 236, 290, 320, 320, 324, 359, 359, 392, 392, 512, 512, 519, 520, 520, 534, 557], "highest_longitudinal_frequency_at_gamma_cm-1": 717, "frequencies_at_zone_boundary_cm-1": {"q = (0, 0, 1)": [104, 104, 169, 169, 202, 202, 226, 226, 271, 271, 298, 298, 375, 375, 384, 384, 423, 423, 443, 443, 565, 565, 630, 630], "q = (1/2, 0, 1/2)": [114, 123, 164, 186, 203, 222, 273, 292, 306, 326, 327, 342, 350, 390, 401, 423, 454, 480, 481, 507, 522, 567, 668, 714], "q = (1/2, 1/2, 0)": [116, 116, 200, 200, 216, 216, 231, 231, 345, 345, 360, 360, 393, 393, 437, 437, 475, 475, 512, 512, 564, 564, 720, 720]}, "dispersion_cm-1": {"(ζ, 0, 0)": {"ζ = 0": [0, 0, 0, 175, 175, 205, 222, 236, 290, 301, 320, 320, 324, 359, 392, 392, 490, 512, 519, 520, 520, 534, 557, 717], "ζ = 1/4*": [93, 96, 144, 175, 181, 221, 236, 248, 266, 308, 327, 339, 364, 366, 414, 430, 465, 467, 500, 510, 539, 557, 610, 731], "ζ = 1/2": [122, 131, 161, 179, 187, 239, 273, 275, 283, 316, 330, 348, 383, 387, 420, 425, 447, 459, 488, 505, 512, 572, 669, 713], "ζ = 3/4*": [117, 125, 152, 183, 197, 213, 252, 270, 285, 297, 317, 328, 380, 390, 402, 405, 418, 428, 464, 480, 556, 569, 651, 666], "ζ = 1": [104, 104, 169, 169, 202, 202, 226, 226, 271, 271, 298, 298, 375, 375, 384, 384, 423, 423, 443, 443, 565, 565, 630, 630]}, "(ζ, ζ, 0)": {"ζ = 0": [0, 0, 0, 175, 175, 205, 222, 236, 290, 301, 320, 320, 324, 359, 392, 392, 490, 512, 519, 520, 520, 534, 557, 717], "ζ = 1/8*": [59, 70, 120, 166, 195, 209, 216, 257, 294, 306, 308, 324, 355, 365, 394, 425, 470, 481, 508, 520, 546, 552, 584, 720], "ζ = 1/4": [92, 110, 167, 202, 207, 216, 233, 253, 289, 314, 336, 361, 375, 387, 401, 440, 464, 491, 498, 519, 538, 566, 649, 726], "ζ = 3/8*": [108, 117, 191, 209, 209, 216, 238, 238, 328, 342, 357, 361, 372, 400, 434, 445, 448, 488, 515, 521, 538, 574, 697, 727], "ζ = 1/2": [116, 116, 200, 200, 216, 216, 231, 231, 345, 345, 360, 360, 393, 393, 437, 437, 475, 475, 512, 512, 564, 564, 720, 720]}, "(0, 0, ζ)": {"ζ = 0": [0, 0, 0, 175, 175, 222, 222, 236, 238, 290, 320, 320, 359, 359, 392, 392, 512, 512, 519, 520, 520, 534, 557, 656], "ζ = 1/4*": [48, 48, 64, 173, 173, 230, 230, 234, 235, 286, 317, 317, 361, 361, 391, 391, 491, 491, 497, 526, 537, 537, 573, 654], "ζ = 1/2": [82, 82, 124, 170, 170, 223, 228, 248, 248, 277, 308, 308, 365, 365, 386, 386, 463, 463, 463, 503, 552, 552, 595, 650], "ζ = 3/4*": [100, 100, 169, 169, 177, 210, 214, 258, 266, 266, 300, 300, 372, 372, 383, 383, 437, 437, 439, 471, 562, 562, 615, 642], "ζ = 1": [104, 104, 169, 169, 202, 202, 226, 226, 271, 271, 298, 298, 375, 375, 384, 384, 423, 423, 443, 443, 565, 565, 630, 630]}}, "density_of_states": {"bin_width_cm-1": 40, "percent_of_modes": [0, 1, 5, 4, 8, 10, 6, 6, 10, 12, 7, 8, 8, 5, 4, 1, 2, 4, 1]}, "mean_frequency_cm-1": 366, "mean_frequency_by_element_cm-1": {"Mg": 289, "Zr": 211, "N": 482}, "debye_temperature_of_the_mean_frequency_K": 702, "widest_gap_cm-1": 0, "zero_point_energy_meV_per_atom": 68.1, "vibrational_free_energy_meV_per_atom": {"50 K": 68, "100 K": 67, "200 K": 60, "298 K": 46, "600 K": -32, "1000 K": -192}, "vibrational_entropy_J_per_K_mol_atoms": {"50 K": 0.6, "100 K": 3.1, "200 K": 10.2, "298 K": 17.0, "600 K": 32.0, "1000 K": 44.1}, "isochoric_heat_capacity_J_per_K_mol_atoms": {"50 K": 1.6, "100 K": 6.3, "200 K": 14.7, "298 K": 19.0, "600 K": 23.2, "1000 K": 24.3}, "isochoric_specific_heat_at_298_K_J_per_g_K": 0.53, "mean_on_site_force_constant_N_per_m": {"Mg": 131, "Zr": 296, "N": 204}, "rms_displacement_along_one_axis_at_298_K_Å": {"Mg": 0.075, "Zr": 0.058, "N": 0.063}, "rms_displacement_along_one_axis_at_0_K_Å": {"Mg": 0.052, "Zr": 0.033, "N": 0.052}, "rms_displacement_by_axis_at_298_K_Å": {"Mg": {"c": 0.091, "perpendicular to c": 0.066}, "Zr": {"c": 0.056, "perpendicular to c": 0.059}, "N": {"c": 0.065, "perpendicular to c": 0.062}}}, "ground_state": {"method": "r²SCAN", "program": "dft", "energy_above_hull_meV_per_atom": 0, "magnetic_order": "none"}, "notes_on_the_results": {"notes": ["The zone's boundary is listed only where a wave doubles the cell. The softest mode there has 97% of its kinetic energy on Zr, and moves the atoms mostly perpendicular to c. Zr moves furthest.", "The spectrum has no gap wider than 6 cm⁻¹.", "The remaining notes are on the crystal's structure and ground state.", "At its size, the gap in r²SCAN is typically 20 to 40% too narrow, by our tests, and can be under half the real one."]}, "run_times": {"this_property": ["r²SCAN single point, 7 runs (8 atoms, 256 k-points): 8 to 17 s each on 4 vCPUs (AMD EPYC), summing to 1.7 min.", "r²SCAN single point, 35 runs: from 9 s (16 atoms, 128 k-points) to 24 s (32 atoms, 64 k-points) on 16 vCPUs (AMD EPYC), summing to 9.6 min.", "r²SCAN DFPT permittivity and Born charges with their ground state (8 atoms, 245 k-points, 980-point k-mesh for the density and further k-points of its own for the field's response): 16 s on 16 vCPUs (AMD EPYC).", "phonopy, phonon spectrum and thermal properties from given force constants (8 atoms): 3 s on 4 vCPUs (AMD EPYC).", "phonopy, phonon density of states from given force constants (8 atoms): 2 s on 4 vCPUs (AMD EPYC).", "phonopy, phonon dispersion from given force constants (8 atoms): 1 s on 4 vCPUs (AMD EPYC).", "Together these used 2.7 vCPU-hours."]}}